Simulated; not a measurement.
{"formula": "BaFe4O7", "space_group": "P6_3/m", "property": "dielectric response", "method": {"name": "r²SCAN+U (U = 2.5 eV on Fe) finite displacements for the vibrations and the Born charges, by forces and Berry phases, and HSE06 perturbation theory for the electronic permittivity, at 0 K, in its magnetic order", "program": "dft", "known_error": "In our tests of this method on magnetic insulators in which HSE06 gave a value, most of them with a U, the electronic permittivity was typically 5% from the measured one (12 crystals, whose mean errors reached 10%), and the static one typically 7% (15, many measured at room temperature, whose mean errors reached 21%)."}, "notes": ["Perturbation theory here doesn't take r²SCAN with spin, so the electronic permittivity is HSE06's, on the same structure.", "The indices and the reflectance, at normal incidence, hold well below the gap and above the vibrations, and the polarisability is by Clausius and Mossotti's relation. A single permittivity is a mean over directions, and the single index and the reflectance follow from the mean electronic permittivity. The principal indices are listed lowest first, and the birefringence is their spread.", "Tensors have x along a and y in the plane of a and b, and a Born tensor is that of the atom at its site's listed position, with a row for each direction of the field. An element's sites are numbered in the structure's order.", "The listed frequencies are harmonic, at Γ and transverse, with each degenerate set given once. Stability away from Γ wasn't calculated.", "The remaining notes are on the crystal's structure and ground state.", "In our tests on oxides, the gap in r²SCAN with a U missed measured ones by 0.5 eV on average, and was about as often too wide as too narrow.", "r²SCAN+U can choose the wrong magnetic order, or give one to a crystal that really has none."], "values": {"static_permittivity": 14.5, "electronic_permittivity": 4.64, "ionic_permittivity": 9.88, "refractive_index": 2.15, "principal_refractive_indices": [2.132, 2.164, 2.164], "birefringence": 0.032, "reflectance_below_the_gap": 0.134, "electronic_polarisability_Å3_per_formula_unit": 20.9, "static_permittivity_tensor": [[14.9, 0, 0], [0, 14.9, 0], [0, 0, 13.7]], "electronic_permittivity_tensor": [[4.68, 0, 0], [0, 4.68, 0], [0, 0, 4.55]], "born_charges_e": [{"site": "Ba", "mean": 2.77, "tensor": [[2.39, 0.02, 0], [-0.02, 2.39, 0], [0, 0, 3.52]]}, {"site": "Fe1", "mean": 3.03, "tensor": [[2.97, -0.01, 0], [0.01, 2.97, 0], [0, 0, 3.14]]}, {"site": "Fe2", "mean": 3.73, "tensor": [[4.23, 0, 0], [0, 4.23, 0], [0, 0, 2.73]]}, {"site": "O1", "mean": -2.25, "tensor": [[-1.33, 0, 0], [0, -1.33, 0], [0, 0, -4.1]]}, {"site": "O2", "mean": -2.34, "tensor": [[-2.47, 0.15, -0.5], [0.15, -2.68, 0.52], [-0.5, 0.49, -1.86]]}], "infrared_active_frequencies_cm-1": [93, 122, 173, 182, 258, 327, 385, 395, 516, 575, 577, 774], "permittivity_that_each_adds": [1.03, 1.53, 0.44, 0.37, 2.2, 0.77, 0.59, 1.59, 0.0, 0.79, 0.49, 0.08], "other_optical_frequencies_cm-1": [67, 70, 120, 140, 158, 167, 170, 171, 187, 197, 254, 261, 268, 308, 312, 328, 332, 341, 395, 396, 397, 398, 402, 432, 438, 449, 523, 573, 619, 621, 664, 680, 683, 807], "highest_polar_longitudinal_frequency_cm-1": 811}, "structure": {"cell": {"a": 5.163, "c": 13.835}, "sites": [["Ba", "2c", "1/3", "2/3", 0.25], ["Fe", "4e", 0, 0, 0.1156], ["Fe", "4f", "1/3", "2/3", 0.5083], ["O", "2a", 0, 0, 0.25], ["O", "12i", 0.0093, 0.3556, 0.0818]], "relaxed_in": "r²SCAN+U (U = 2.5 eV on Fe)", "starting_structure": "a measured one from the Crystallography Open Database"}, "ground_state": {"method": "r²SCAN+U", "program": "dft", "energy_above_hull_meV_per_atom": 0, "magnetic_order": "antiferromagnetic"}, "notes_on_the_results": {"notes": ["Of the 9.88 that the ions add to the mean permittivity, 2.20 comes from the vibration at 258 cm⁻¹ (kinetic energy 65% Fe and 34% O), 1.59 from that at 395 cm⁻¹ (90% O and 10% Fe) and 1.53 from that at 122 cm⁻¹ (70% Ba, 15% Fe and 15% O). The lowest vibration that adds 0.1 or more is at 93 cm⁻¹ (70% Ba and 20% Fe), and adds 1.03. The polar vibrations' mean frequency, weighted by what each adds and taken over inverse squares, is 179 cm⁻¹.", "The lowest optical vibration's kinetic energy is 69% Fe and 31% O, and the highest one's 90% O.", "The structure's symmetry forbids piezoelectricity.", "For comparison, the crystal was relaxed again and calculated wholly in PBEsol, with a U of 3.5 eV on Fe. Its volume there is 1.5% smaller. That gives a mean electronic permittivity of 6.13 and a static one of 17.4, with the lowest vibration at 65 cm⁻¹. That relaxation, and any run in PBEsol with phonons or Berry phases, count in this record's times, but not in its values."]}, "run_times": {"this_property": ["r²SCAN+U finite-difference Γ-point phonons with their ground state (24 atoms, 54 k-points, spin-polarised): 16 min on 16 vCPUs (AMD EPYC).", "r²SCAN+U single point with Berry-phase polarisation, 17 runs (24 atoms, 108 k-points, spin-polarised): 85 s to 5.9 min each on 16 vCPUs, summing to 60 min.", "HSE06 single point (24 atoms, 32 k-points, spin-polarised): 82 s on 16 vCPUs (Intel Xeon).", "HSE06 DFPT permittivity and Born charges with their ground state (24 atoms, 32 k-points, spin-polarised): 15 min on 32 vCPUs (AMD EPYC).", "PBEsol+U single point (24 atoms, 50 k-points, spin-polarised): 16 s on 4 vCPUs (AMD EPYC).", "PBEsol+U single point (24 atoms, 147 k-points, spin-polarised): 16 s on 16 vCPUs (AMD EPYC).", "PBEsol+U relaxation (24 atoms, 50 k-points, spin-polarised, 5 steps): 10 s on 16 vCPUs (AMD EPYC).", "PBEsol+U single point with band energies, 3 runs (24 atoms, 147 k-points, spin-polarised): from 21 s (bands at 52 k-points) to 24 s (bands at 53 k-points) on 16 vCPUs (AMD EPYC), summing to 66 s.", "PBEsol+U DFPT Γ-point phonons, permittivity and Born charges with their ground state (24 atoms, 54 k-points, 80-point k-mesh for the field's response in a reduced basis, spin-polarised): 27 min on 16 vCPUs (AMD EPYC).", "Together these used 36 vCPU-hours."]}}